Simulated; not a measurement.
{"formula": "Ba2Cu2FeF12", "space_group": "P-1", "property": "relaxed structure and formation energy", "method": {"name": "r²SCAN", "program": "dft", "known_error": "On oxides and halides in our tests, it missed measured formation enthalpies by 0.07 eV per atom and volumes by 1% on average. Its competing phases and elements may have used any of our builds. Put on one zero, their energies agreed within 0.13 meV per atom in nine of ten, but about one magnetic run in fifty ended in another state."}, "notes": ["A learned potential took the relaxation's first steps, and DFT finished it. No distortion of lower symmetry was looked for, except any that an order of spins or orbitals brings, so the crystal may be unstable against one.", "The hull is built from a list of measured and predicted phases of these elements, in the same method. Most of those were relaxed by a learned potential and then loosely by DFT, which in a few left the potential's cell as it was.", "In our tests the cohesive energies of 22 transition metals missed by 0.4 eV per atom on average, and a compound carries its elements' errors in proportion.", "A label such as F1 counts that element's sites, in the structure's order.", "Our list of phases has no other structure of this formula, so none was compared.", "Its gap is called direct or indirect in the zone of the magnetic cell, which is twice as large as the crystal's primitive cell and folds its bands.", "r²SCAN can choose the wrong magnetic order, or give one to a crystal that really has none."], "caution": "Some of these results are doubtful; see the notes after them.", "structure": {"cell": {"a": 5.318, "b": 6.864, "c": 7.358, "alpha": 64.83, "beta": 70.17, "gamma": 73.85}, "sites": [["Ba", "2i", 0.2084, 0.2946, 0.2666], ["Cu", "2i", 0.4409, 0.7243, 0.3353], ["Fe", "1a", 0, 0, 0], ["F", "2i", 0.0424, 0.7158, 0.0029], ["F", "2i", 0.097, 0.8883, 0.2636], ["F", "2i", 0.2551, 0.467, 0.5423], ["F", "2i", 0.3262, 0.8458, 0.5389], ["F", "2i", 0.3756, 0.0214, 0.8477], ["F", "2i", 0.4754, 0.4007, 0.8616]], "relaxed_in": "r²SCAN", "before_relaxation": {"source": "a guess, made by putting other elements into another crystal's structure, and relaxing or resizing it with learned potentials", "space_group": "P-1", "cell": {"a": 5.296, "b": 6.835, "c": 7.371, "alpha": 64.79, "beta": 70.48, "gamma": 73.67}, "sites": [["Ba", "2i", 0.209, 0.2956, 0.2645], ["Cu", "2i", 0.4445, 0.7206, 0.3388], ["Fe", "1a", 0, 0, 0], ["F", "2i", 0.0422, 0.7129, 0.0072], ["F", "2i", 0.106, 0.8922, 0.2599], ["F", "2i", 0.2467, 0.4622, 0.5435], ["F", "2i", 0.3243, 0.8435, 0.5433], ["F", "2i", 0.3731, 0.0191, 0.8455], ["F", "2i", 0.4692, 0.4049, 0.8589]]}}, "values": {"formation_energy_eV_per_atom": -2.882, "energy_above_hull_meV_per_atom": 0, "cohesive_energy_eV_per_atom": 4.47, "band_gap_eV": 0.07, "gap_is_direct": false, "least_direct_gap_eV": 0.12, "density_g_per_cm3": 5.04, "volume_Å3_per_atom": 13.28, "magnetic_order": "antiferromagnetic", "kind_of_order_is_decided_in_this_method": false, "net_moment_μB_per_formula_unit": 0.0, "dimensions_of_bonding": 3, "is_polar": false, "nearest_neighbours_Å": {"Cu–F": 1.86, "Fe–F": 1.89, "Ba–F": 2.7}, "neighbours": {"Ba": "12 F at 2.70 to 3.13 Å [BaF₁₂ anticuboctahedron]", "Cu": "6 F at 1.86 to 2.02 Å [CuF₆ octahedron, angles 80 to 98°]", "Fe": "6 F (2 at 1.89, 2 at 1.94 and 2 at 1.95 Å) [FeF₆ octahedron]", "F1": "1 Fe at 1.89 Å and 2 Ba at 2.77 and 2.81 Å", "F2": "1 Fe at 1.95 Å, 1 Cu at 1.97 Å (Fe–F–Cu 130°) and 2 Ba at 3.02 and 3.13 Å", "F3": "2 Cu at 1.99 and 2.02 Å (100° apart) and 2 Ba at 2.84 and 2.85 Å", "F4": "1 Cu at 1.86 Å and 3 Ba (1 at 2.90, 1 at 2.94 and 1 at 3.00 Å)", "F5": "1 Fe at 1.94 Å, 1 Cu at 1.97 Å (Fe–F–Cu 131°) and 1 Ba at 2.82 Å", "F6": "1 Cu at 1.86 Å and 2 Ba at 2.70 Å"}, "shortest_distances_of_other_pairs_Å": {"Cu–Cu": 3.06, "Cu–Fe": 3.56, "Ba–Cu": 3.63, "Ba–Fe": 3.91}, "lowest_mixture_of_other_formulas": [{"formula": "Ba2Cu3F12", "space_group": "P-1", "share_of_atoms": 0.5, "formation_energy_eV_per_atom": -2.672, "structure_is_by_analogy": true}, {"formula": "BaFeF5", "space_group": "P2_1/c", "share_of_atoms": 0.412, "formation_energy_eV_per_atom": -3.343, "structure_is_from": "the Materials Project"}, {"formula": "CuF2", "space_group": "P2_1/c", "share_of_atoms": 0.088, "formation_energy_eV_per_atom": -1.833, "structure_is_from": "the Materials Project"}], "energy_above_that_mixture_meV_per_atom": -8}, "notes_on_the_results": {"notes": ["Through its 12 F, Ba shares faces with 1 Ba and 2 Cu, edges with 4 Ba, 2 Cu and 1 Fe, and corners with 2 Ba, 2 Cu and 3 Fe. Through its 6 F, Cu shares faces with 2 Ba, edges with 2 Ba and 1 Cu, and corners with 2 Ba and 2 Fe. Through its 6 F, Fe shares edges with 2 Ba, and corners with 6 Ba and 4 Cu.", "The formation energy is relative to bcc Ba, fcc Cu, ferromagnetic bcc Fe and F₂ molecules.", "The relaxed crystal is itself among the listed phases, one built by analogy with a form of Ba₂Cu₂VF₁₂.", "The magnetic order is undecided, since the lowest states are too close to rank with confidence.", "Without a U, the gap in r²SCAN of a compound with moments on an open d shell can be several times too narrow."]}, "run_times": {"relaxation_and_ground_state": ["The learned potential PET-OMat, first guess at the structure, which DFT may not use (17 atoms): 12 s on 4 vCPUs (AMD EPYC).", "r²SCAN single point, 21 runs: from 8 s (17 atoms, 96 k-points, light settings) to 2.3 min (34 atoms, 240 k-points, spin-polarised) on 16 vCPUs, summing to 13 min.", "r²SCAN relaxation, 5 runs (spin-polarised): from 40 s (34 atoms, 48 k-points, 6 steps) to 80 s (17 atoms, 96 k-points, 6 steps) on 16 vCPUs (Intel Xeon), summing to 5.2 min.", "r²SCAN single point with band energies, 3 runs (34 atoms, 240 k-points, spin-polarised): from 2.5 min (bands at 30 k-points) to 4.5 min (bands at 299 k-points) on 16 vCPUs (Intel Xeon), summing to 9.7 min.", "Together these used 7.4 vCPU-hours."]}}